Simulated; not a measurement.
{"formula": "CrNbTe4", "space_group": "P2/m", "property": "Bader charges", "method": {"name": "r²SCAN+rVV10, with Bader's analysis of the density", "program": "our DFT code", "known_error": "In our tests on over 100 crystals, our DFT code's and VASP's mean charges of an element differed by 0.01 e in the median, and by about 0.3 e at most, in perchlorates, where our DFT code's match a calculation with all the electrons."}, "notes": ["A Bader charge is not an oxidation state: in a salt it's usually smaller, and in an alloy it also counts how the atoms share the space.", "Our own script averages the atoms' charges, and gives any maximum of the density on a bond between two like atoms of a non-metal or metalloid to those atoms.", "Electrons between the atoms, as in an electride, count as an atom's unless the density has a maximum there.", "The values leave out spin–orbit coupling.", "The remaining notes are on the crystal's structure and ground state.", "r²SCAN+rVV10 can give a metal moments that are too large, or that the real one lacks, and can choose the wrong order."], "structure": {"cell": {"a": 6.457, "b": 3.751, "c": 6.807, "beta": 90.21}, "sites": [["Cr", "1a", 0, 0, 0], ["Nb", "1e", 0.5, 0.5, 0], ["Te", "2m", 0.3233, 0, 0.7423], ["Te", "2n", 0.1596, 0.5, 0.2476]], "relaxed_in": "r²SCAN+rVV10", "starting_structure": "a calculated one from the Alexandria database"}, "values": {"mean_charges_e": {"Cr": 0.97, "Nb": 1.33, "Te": -0.57}, "mean_basin_volumes_Å3": {"Cr": 11.8, "Nb": 15.4, "Te": 34.4}}, "ground_state": {"method": "r²SCAN+rVV10", "program": "our DFT code", "energy_above_hull_meV_per_atom": 50, "magnetic_order": "antiferromagnetic"}, "notes_on_the_results": {"notes": ["The remaining notes are on the crystal's structure and ground state.", "Spin–orbit coupling takes the ground state's density of states at the Fermi level from 0.23 to 0.29 per eV per atom."]}, "run_times": {"this_property": ["Our DFT code, r²SCAN+rVV10 single point with Bader charges (12 atoms, 256 k-points, spin-polarised): 40 s on 16 vCPUs (AMD EPYC)."]}}